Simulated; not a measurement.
{"formula": "Mn2Ni3Ga", "space_group": "P-3m1", "property": "optical response and colour of a metal", "method": {"name": "r²SCAN", "program": "dft", "known_error": "In our tests on 21 metals, its reflectance near 633 nm missed the measured one by 4 percentage points in the median, but by 19 to 28 in copper, TiN and AuAl₂, and in an earlier test by 38 in VN."}, "notes": ["The spectrum is that of independent particles, without local fields or spin–orbit coupling. The free electrons' damping isn't calculated, but taken as 0.1 eV. The transitions between bands are smeared by 0.1 eV, and their lifetimes, which would smooth peaks and dips, are left out.", "A reflectance is a flat surface's at normal incidence, and the colour is that of its mirror reflection in daylight. They and ε are means over polarisations. The film is free-standing and has that mean ε, and the sunlight is AM1.5G. The sphere is far smaller than the wavelength, and a value for a range is a mean over photon energy. The dip is the lowest clear local minimum from 390 to 750 nm, and its place is only rough.", "These are the figures of the magnetic order that is given, and can change much with that order. The plasma energy and colour can be far off if the moments are false.", "The lowest plasmon is taken as the first energy at which ε₁ rises through zero with an ε₂ under 2, or under 5 if that zero is sharp. The strongest peak of energy loss can lie far higher. Over 8 eV ε₁ often grazes zero, so the plasmon can be many eV wide, and another zero could have counted. Its energy hasn't been tested against measurement.", "The remaining notes are on the crystal's structure and ground state.", "r²SCAN can give a metal moments that are too large, or that the real one lacks, and can choose the wrong order.", "r²SCAN's large moments on Mn made several metals' volumes over 5% too large in our tests."], "structure": {"cell": {"a": 4.092, "c": 5.036}, "sites": [["Mn", "2d", "1/3", "2/3", 0.1721], ["Ni", "1a", 0, 0, 0], ["Ni", "2d", "1/3", "2/3", 0.6726], ["Ga", "1b", 0, 0, 0.5]], "relaxed_in": "r²SCAN", "starting_structure": "a calculated one from the Alexandria database"}, "values": {"unscreened_plasma_energy_of_free_electrons_eV": 5.94, "least_unscreened_plasma_energy_over_polarisations_eV": 5.11, "polarisation_of_plasmon_and_onset": "across c", "lowest_plasmon_eV": 15.17, "interband_onset_eV": null, "reflectance_percent": {"450 nm": 39, "550 nm": 45, "633 nm": 48, "650 nm": 48}, "permittivity_at_633_nm": {"ε1": -0.41, "ε2": 14}, "dip_in_reflectance": {"wavelength_nm": 430, "reflectance_percent": 38}, "interband_ε2": {"0.5 eV": 44, "0.75 eV": 27, "1 eV": 9.5, "1.25 eV": 9.5, "1.5 eV": 11, "2 eV": 13, "3 eV": 11, "5 eV": 7.4}, "plasmonic_quality_−ε1/ε2_at_633_nm": 0.03, "colour_CIELAB": {"L*": 73, "a*": 0, "b*": 6, "C*": 6}, "sunlight_absorbed_by_an_opaque_piece_percent": 41, "daylight_through_a_10_nm_film_percent": 34, "width_of_hyperbolic_range_eV": 0.0, "absorption_of_a_small_sphere_in_water_um2_per_um3": {"400 to 700 nm": 18, "700 to 1350 nm": 8.7}, "mean_interband_ε2_from_800_to_2500_nm": 18}, "ground_state": {"method": "r²SCAN", "program": "dft", "energy_above_hull_meV_per_atom": 21, "magnetic_order": "ferromagnetic"}, "notes_on_the_results": {"notes": ["The free electrons' plasma energy is 5.94 eV (6.3 across c and 5.1 along c). The plasmon is given for light polarised across c, where the crystal conducts best. That polarisation's ε₁ first rises through zero at 2.10 eV, but with an ε₂ of 13 that is too damped to count as a plasmon. The lowest zero that is sharp, or has little loss, is the plasmon at 15.17 eV.", "Up to 8 eV, the mean ε₂ of the transitions between bands has local peaks of 13 at 1.9 eV and 15 at 4.1 eV. For light polarised across c, the ε₂ of the transitions between bands is already over 1 at 0.3 eV, the lowest energy that is looked at, so no onset is given. A clear window, in which it stays under 1 just above the plasmon, is looked for only where the plasmon lies under 5 eV.", "The absorption of a small sphere of it in water has no strong, clear peak between 0.5 and 5 eV, but rises to 71 μm² per μm³ by 5 eV. The sphere's plasmon needs ε₁ near −3.5 and a small ε₂.", "From 3.80 eV to 4.07 eV, ε₁ is negative for one polarisation and positive for another, and that is the widest of several such stretches. But to count as hyperbolic it has to be larger in size than ε₂ in both, and no such range is 0.05 eV wide. Within that stretch it comes nearest at 3.92 eV, where ε is 1.4 + 15i across c and −0.89 + 14i along c."]}, "run_times": {"this_property": ["r²SCAN single point with independent-particle optics (6 atoms, 1,152 k-points, 106 bands, k·p interpolation between the k-points, spin-polarised): 4.6 min on 4 vCPUs (Intel Xeon)."]}}